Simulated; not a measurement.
{"formula": "Y2O3", "space_group": "P-3m1", "property": "point defect", "of": {"defect": "Mg on Y's site"}, "method": {"name": "HSE06 supercell at one k-point, with the atoms held where r²SCAN left them after a search in PBEsol, and corrected for its size", "program": "VASP 6.6.1, with our DFT code for the band gap and the permittivities, and pydefect 0.10.1 for the correction", "known_error": "Only two deep acceptors' levels were checked, which were 0.06 and 0.13 eV deeper than measured; it binds localised holes less deeply than our study in r²SCAN, by up to 2 eV in the widest gaps."}, "notes": ["Charges from +3 to −1 were calculated, in a supercell of 70 atoms whose images lie 9.7 Å apart. There, at one mean-value k-point, away from Γ, VASP relaxed 14 defect structures with PBEsol, and then, with r²SCAN, the best at each charge that the defect held. A relaxation stops, often at its first step in the second functional, once it is predicted to gain under 4 meV more in the first or 8 meV in the second, and that gain is counted. One that runs out of steps may have up to 50 meV left. The size correction (after Kumagai and Oba) uses a static permittivity of 18.7 to 19.1 by axis.", "This Mg has no valence electron left to give once the defect's charge is −1, so at +1 the further holes are on the host's atoms. Only the nearest neighbours are listed, so longer bonds may be left out.", "The remaining notes are on the crystal's structure and ground state.", "The gap in r²SCAN is typically 20 to 30% too narrow, by our tests."], "caution": "Some of these results are doubtful; see the notes after them.", "structure": {"cell": {"a": 3.656, "c": 5.847}, "sites": [["Y", "2d", "1/3", "2/3", 0.2492], ["O", "1a", 0, 0, 0], ["O", "2d", "1/3", "2/3", 0.6467]], "relaxed_in": "r²SCAN", "starting_structure": "a calculated one from the Open Quantum Materials Database"}, "values": {"host_band_gap_eV": 5.75, "stable_charges": [1, -1], "further_charges_may_be_stable": true, "transition_levels": [{"charges": "+1/-1", "above_valence_band_eV": 0.75, "below_conduction_band_eV": 4.99}]}, "ground_state": {"method": "r²SCAN", "program": "our DFT code", "energy_above_hull_meV_per_atom": 55, "magnetic_order": "none"}, "notes_on_the_results": {"notes": ["VASP then ran HSE06 on three of the defect's structures and on the perfect cell, with the atoms held. Those are the states that were stable in r²SCAN or might become so, and the hybrid hasn't tested any other charge. The valence-band top is the perfect cell's highest level, moved by r²SCAN's step from its k-point to the true top, and the gap of 5.7 eV is HSE06's by our DFT code.", "As the Fermi level rises through the gap, the defect's charge goes from +1 to −1. (+1/−1) lies 0.75 eV above the valence-band top and 4.99 eV below the conduction-band bottom. It takes more than one electron at once, but there the charge 0 lies 0.01 eV higher, so near that a negative U isn't shown.", "Counting from the valence-band top, the study from r²SCAN's energies, in the same gap, has (+1/0) unsettled at 0.31 eV; (0/−1) at 1.01 eV. That study's energy at a charge of 0 isn't plain r²SCAN's, whose self-interaction tends to spread a carrier. The trapped hole's energy is taken from its orbital, as calculated in the same structure without that carrier.", "At a charge of −1, it has 4 O at 1.97 to 2.06 Å, where Y had 7 O at 2.20 to 2.56 Å (of which 3 O are now 3.07 Å away), and lies 0.5 Å off the site. At a charge of +1, it has 6 O at 2.00 to 2.73 Å, where Y had 7 O at 2.20 to 2.56 Å (of which 1 O is now 2.86 Å away), and lies 0.5 Å off the site, and one O atom has moved 1.0 Å towards the defect's site, and two O have formed a bond of 1.53 Å.", "At a charge of +1, HSE06 leaves a force of 1.1 eV/Å, net of any in the perfect cell, on an atom, so that state might gain up to some tenths of an eV by relaxing. With self-interaction taken out, the study in r²SCAN traps a hole 1.01 eV from the valence-band top, at a charge of 0. Methods can differ by half an eV or more on such a carrier, even on one structure.", "HSE06 often makes so wide a gap too narrow, by a few tenths of an eV or, in the widest, by over 2 eV, so levels may lie further from one edge or both than is given, and one just inside the true gap may be missed.", "The remaining notes are on the crystal's structure and ground state.", "The crystal lies 55 meV per atom above another structure of this formula, a measured one (COD 1513300) in space group Ia-3."]}, "run_times": {"this_property": ["Our DFT code, r²SCAN single point (5 atoms, 196 k-points): 2 s on 4 vCPUs (AMD EPYC 9R45).", "Our DFT code, HSE06 single point with band energies (5 atoms, 100 k-points, bands at 2 k-points): 12 s on 16 vCPUs (AMD EPYC).", "Our DFT code, r²SCAN single point with band energies (5 atoms, 320 k-points, bands at 4 k-points): 6 s on 4 vCPUs (AMD EPYC).", "Our DFT code, r²SCAN DFPT Γ-point phonons, permittivity and Born charges with their ground state (5 atoms, 196 k-points, further k-points of its own for the field's response): 24 s on 4 vCPUs (Intel Xeon Platinum 8175M).", "pydefect, finite-size charge corrections, 23 runs: 2 to 4 s each on 4 vCPUs, summing to 57 s.", "Its runs, timed or not, include those on the perfect crystal, and the semilocal search for the defect's structures."]}}